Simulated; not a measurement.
{"formula": "BaYAuTeSe2", "space_group": "Cmcm", "property": "refractive index and optical absorption", "method": {"name": "r²SCAN+rVV10 by independent particles, moved to HSE06's gap, without excitons, local fields, phonons or spin–orbit coupling", "program": "dft", "known_error": "In our tests on 54 crystals with direct gaps over 1.2 eV, it missed the refractive index measured below the gap by 3% on average, while Abbe numbers were about a quarter too high, and absorption near the edge was often only half the measured."}, "notes": ["If p, d or f levels of Au and Te form a band edge, spin–orbit coupling mixes them, which can brighten a weak or forbidden transition, though not one that parity forbids, and can shrink the spread between polarisations.", "The onsets share the error of HSE06's gap. In our tests on 150 semiconductors to which it gave 1 to 4 eV, HSE06 missed the measured gap by 0.3 eV on average, and was up to about 1 eV too narrow in ionic ones.", "Coordinates of k are in the reciprocal axes of the conventional cell.", "The remaining notes are on the crystal's structure and ground state.", "Without spin–orbit coupling, a narrow gap in r²SCAN+rVV10 of a compound of Sb, Te, Hg or Tl can be too wide as well as too narrow."], "caution": "Some of these results are doubtful; see the notes after them.", "values": {"refractive_index_at_long_wavelengths": 2.77, "electronic_permittivity": 7.66, "refractive_index_at_589_nm": 3.12, "refractive_index_at_589_nm_by_polarisation": {"along a": 3.19, "along b": 3.02, "along c": 3.15}, "birefringence_at_long_wavelengths": 0.088, "birefringence_at_589_nm": 0.171, "abbe_number": null, "onset_of_direct_absorption_at_1_per_μm_eV": 1.79, "onset_above_band_gap_eV": 0.24, "onset_of_direct_absorption_at_10_per_μm_eV": 2.95, "direct_absorption_at_589_nm_per_μm": 1.2, "efficiency_of_an_ideal_solar_cell_0.5_μm_thick_by_direct_absorption_percent": 21.2}, "structure": {"cell": {"a": 4.258, "b": 14.599, "c": 11.135}, "sites": [["Ba", "4c", 0, 0.2262, 0.25], ["Y", "4a", 0, 0, 0], ["Au", "4c", 0, 0.5312, 0.25], ["Te", "4c", 0, 0.91, 0.25], ["Se", "8f", 0, 0.3692, 0.5547]], "relaxed_in": "r²SCAN+rVV10", "starting_structure": "a calculated one from the Open Quantum Materials Database"}, "ground_state": {"method": "r²SCAN+rVV10", "program": "dft", "energy_above_hull_meV_per_atom": 96, "magnetic_order": "none"}, "notes_on_the_results": {"notes": ["Every transition is moved up by 0.40 eV, which makes the least direct gap 1.60 eV, as in HSE06. The band gap in HSE06 is 1.56 eV, and without phonons nothing is absorbed between the two.", "The transition across r²SCAN+rVV10's least direct gap, at a point near k = (0, 0.67, 0), is weak: its Kane energy 2|p|²/m is 0.06 eV, as a mean over polarisations (0.19 along a, 0.00 along b and 0.00 along c). The first transition at that point whose mean Kane energy is 1 eV or more lies 1.65 eV higher.", "Some polarisation reaches 1 per μm at 1.66 eV, and at 2.49 eV all of them do, a spread of 0.82 eV. By axis, it is first reached at 1.66 eV along a, 2.49 eV along b and 2.28 eV along c.", "Up to 9 eV, the mean ε₂, smoothed by 0.1 eV, has a peak of 13 at 4.1 eV.", "Light of 589 nm lies above the direct gap, so the index there is the real part of a complex one, which we haven't tested and which can change fast with the wavelength. The mean index rises by 0.2648 from 656 to 486 nm, for an Abbe number of 8.0, which doesn't count, since the crystal absorbs at or near those wavelengths.", "Sunlight (AM1.5G) offers 27.0 mA/cm² above the band gap of 1.56 eV, of which a film 500 nm thick on a mirror, with no reflection at its front, absorbs 18.5. With only the radiative loss of a perfect absorber with that gap, a film's efficiency would be 21.2%.", "Spin–orbit coupling, which is left out, narrows the least direct gap by 0.10 eV, and may move the onsets by as much."]}, "run_times": {"this_property": ["HSE06 single point with band energies, 2 runs (12 atoms, 81 k-points): 37 s (bands at 1 k-point) and 40 s (bands at 4 k-points) on 16 vCPUs (AMD EPYC).", "r²SCAN+rVV10 single point with independent-particle optics (12 atoms, 81 k-points, 170 bands, k·p interpolation between the k-points): 93 s on 4 vCPUs (AMD EPYC).", "r²SCAN+rVV10 single point with independent-particle optics (12 atoms, 81 k-points, 1 k-point for the optics, 40 empty bands): 39 s on 4 vCPUs (AMD EPYC).", "Together these used 29 vCPU-minutes."]}}